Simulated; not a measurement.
{"formula": "LaScSi4", "space_group": "Pbam", "property": "electric field gradients and quadrupole couplings", "method": {"name": "r²SCAN", "program": "dft", "known_error": "In our tests on 74 crystals, 83 quadrupole couplings of various elements lay typically 10% from the measured ones, and within 25% four times in five, though small ones can be far off."}, "notes": ["The gradients are for atoms at rest. Vzz is the tensor's principal value of largest size. A coupling is the size of eQVzz/h, for the isotope's tabulated quadrupole moment Q (Stone, IAEA, INDC(NDS)-0833, 2021). A site's number counts its element's sites in the structure's order."], "caution": "Some of these results are doubtful; see the notes after them.", "structure": {"cell": {"a": 7.7, "b": 15.23, "c": 4}, "sites": [["La", "4g", 0.124, 0.1523, 0], ["Sc", "4g", 0.1301, 0.4125, 0], ["Si", "4h", 0.0245, 0.6926, 0.5], ["Si", "4h", 0.1234, 0.9543, 0.5], ["Si", "4h", 0.1268, 0.5462, 0.5], ["Si", "4h", 0.2191, 0.8061, 0.5]], "relaxed_in": "r²SCAN", "starting_structure": "a calculated one from the Alexandria database"}, "values": {"sites": {"La": {"Vzz_1e21_V_per_m2": 2.04, "asymmetry": 0.84, "isotope": "139La", "quadrupole_coupling_size_MHz": 10.2, "highest_NQR_line_MHz": 2.01}, "Sc": {"Vzz_1e21_V_per_m2": -0.41, "asymmetry": 0.05, "Vzz_axis": "at 46° to its shortest bond (to Si)", "isotope": "45Sc", "quadrupole_coupling_size_MHz": 2.18, "highest_NQR_line_MHz": 0.467}, "Si1": {"Vzz_1e21_V_per_m2": 2.32, "asymmetry": 0.59}, "Si2": {"Vzz_1e21_V_per_m2": 2.98, "asymmetry": 0.51}, "Si3": {"Vzz_1e21_V_per_m2": -2.01, "asymmetry": 0.26}, "Si4": {"Vzz_1e21_V_per_m2": 1.71, "asymmetry": 0.85}}}, "ground_state": {"method": "r²SCAN", "program": "dft", "energy_above_hull_meV_per_atom": 87, "magnetic_order": "none"}, "notes_on_the_results": {"notes": ["Among the atoms of Sc, Vzz lies along 2 different directions.", "At La, Si1, Si2, Si3 and Si4, a coarser mesh of k-points may change the gradient by up to a quarter, or by 0.04 × 10²¹ V/m² where it is small.", "Where the asymmetry is near 1, Vzz's sign and axis say little."]}, "run_times": {"this_property": ["r²SCAN single point with electric field gradients, 2 runs (24 atoms): 21 s (200 k-points) and 29 s (396 k-points) on 16 vCPUs (Intel Xeon)."]}}